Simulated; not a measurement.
{"title": "COF₂ replacing CH₃ on (*O)Si(CH₃)₃, on α-cristobalite SiO₂(101) with 2.4 OSiMe₃ and 2.4 OH per nm²", "sort": "exchange of an end group", "process": "chemical etching, by neutral molecules or atoms in a vacuum, with no ions, light or solvent", "equation": "(*O)Si(CH₃)₃ + COF₂(g) → (*O)SiF(CH₃)₂ + CH₃(COF)(g)", "notation": "A star marks an atom that is bound to the rest of the solid, a dot a dangling bond, and (g) one molecule or atom in the gas.", "surface": "α-cristobalite SiO₂(101) with 2.4 OSiMe₃ and 2.4 OH per nm².", "molecules": ["COF₂, carbonyl fluoride"], "series": [{"series": "A molecule breaks one of a surface atom's bonds (the proton's relay: none; the surface: α-cristobalite SiO₂(101) with 2.4 OSiMe₃ and 2.4 OH per nm²; the site: 1; the bond: to CH₃; the atom's end groups: (CH₃)₃; the atom's bonds to the solid: 1)", "what_changes": "the etchant", "here": "COF₂"}], "method": {"slab": "The slab was cut from the bulk crystal, with two sheets of tetrahedra. Its lowest layers are held at the bulk's places, and their cut bonds are capped with H. Its top was annealed with the learned potential PET-MAD-S 1.6, and r²SCAN+rVV10 then chose among several forms. SiMe₃ took the place of H in half of the silanols. For this record DFT relaxed all but the 40 held atoms of the slab's 160 (Si₃₆C₁₂H₄₈O₆₄), in a periodic cell of 12.86 by 12.86 Å at 99° (1.63 nm²) that is 27.5 Å high.", "dft": "Plane-wave PAW DFT, with a cutoff of 570 eV (around which the plane waves fade out), the Γ point alone, Gaussian smearing of 0.01 eV and a dipole correction. Each gas is one molecule in a box, at the same cutoff. Structures were converged on r²SCAN+rVV10's own forces, to 0.03 eV/Å unless a doubt says otherwise, by our optimiser, in which a learned potential only chooses the next point. Each energy is then a single point with a search for lower electronic states, magnetic ones included. The values in HSE06-D3(BJ), rev-vdW-DF2, RPBE and ωB97M-V are such single points on r²SCAN+rVV10's structures, and not those methods' own minima or saddles. RPBE has no dispersion term, so can put a state that dispersion binds, as it does a large adsorbed molecule, far too high.", "search": "Paths were searched with the potential PET-MAD (PET-MAD-S 1.6, learned from r²SCAN without spin), with D3(BJ) added. From 3 choices of reacting atoms it relaxed 112 poses with the bonds half made, tried to climb from 19 of them to saddles, and drove the bonds from 10 other starts, and found 16 paths, repeats included. 3 of the lowest paths were then tried in DFT. The record gives one that runs downhill from the gas if there is one, and otherwise the lowest, preferring those without side reactions. Each saddle has a negative curvature in DFT, and was followed down on both sides. A lower path, or another reaction altogether, may exist. Any barrier between the gas and the path's start wasn't searched for in DFT. Beside those counts, a second search from 40 new starts, with another learned potential, offered DFT no further path. The lowest product was also sought by a second search, from new starts.", "clusters": "A value “on a cluster” is the slab's in ωB97M-V, plus the named method's less ωB97M-V's on C4H10F2O2Si, which is cut from each structure around the reacting atoms, with H on its 1 cut bonds. A gas is its own cluster. Those runs are the DFT code's, all-electron and scalar-relativistic, with the functionals in x2c-TZVPPall with added diffuse functions, and with no counterpoise correction. CCSD(T) is on restricted Hartree–Fock orbitals, with a frozen core and frozen natural orbitals, in x2c-TZVPPall, and MP2 adds the step to x2c-QZVPPall with diffuse functions, without extrapolating. Whatever the cluster leaves out, such as most of a molecule's binding by dispersion, stays the hybrid's. As a test of the cut, the change from r²SCAN+rVV10 to ωB97M-V in the barrier differs by 0.01 eV between cluster and slab, or 0% of that value. The lowest product has a cluster of its own, around its reacting atoms and any other changed bonds, which is cut from the surface before the step too. No test of that cut is given.", "zero_point_terms": "They are harmonic, from the vibrations of 18 atoms at and around the reacting bonds, with all the others held.", "warnings": "The optimiser's points go through the program's interface for dynamics, which can warn of a trajectory's energy whenever the search jumps to an unrelated structure. A real change of electronic state at a given structure shows against its single point, and is then listed as a doubt."}, "known_errors": ["Where 17 saddles from the same search were set against experiments, mostly for small molecules on silicon and metals, r²SCAN+rVV10's energy from the gas was off by 0.38 eV on average (70% of their mean size), and too low in 16. Against seven measured activation energies of eliminations from silanes, halodisilanes and germanes in the gas, r²SCAN+rVV10 with zero-point terms was off by 0.18 eV on average (8%), and missed our mark on the changes between like reactions (0.28 eV off, or about 100% of their mean size). On those molecules ωB97M-V (7%) and CCSD(T) (5%) met our marks. The highest step of one atom's removal didn't predict the measured activation energies of eight whole etches of Si and SiO₂, and missed our mark. Three of those, all by halogens or their atoms, had a stage for which no path to a stable product was found, and the other five were off by 0.8 eV on average (about 80%).", "In a random 44 steps with a whole barrier, a harder search from another seed moved that by a mean 0.04 eV (3%), and lowered no highest saddle by over 0.05 eV, but in two it found only a barrier 0.3 or 0.5 eV (5 or 48%) higher. Of eight with a partial or stray path, it lowered one by 1.05 eV (75% of those barriers' mean). Of 11 with no barrier, it gave a saddle in one. ", "Energies are electronic ones, extrapolated to no smearing, with no zero-point, thermal or entropy terms and no spin–orbit coupling. They hold for this slab and coverage, and the slab's size wasn't varied for this case."], "doubts": ["Some of these results are doubtful; see the notes after them."], "reacting_bonds": {"mechanism_searched": "The reacting Si atom gains F, and the C atom from which it parts gains COF.", "site_and_mechanism": "directly", "bonds_to_form": ["Si134–F163", "C143–C161"], "bonds_to_break": ["F163–C161", "Si134–C143"]}, "outcome": "Two saddles were found on the path.", "values": [{"quantity": "barrier", "definition": "The energy of saddle 2 less that of the adsorbed complex. It's the path's largest rise from a minimum to a later saddle. The path itself starts 0.04 eV above the latter, and no barrier between those two was calculated.", "eV": {"r²SCAN+rVV10": 1.61, "CCSD(T) on a cluster": 1.89, "HSE06-D3(BJ)": 1.68, "rev-vdW-DF2": 1.43, "RPBE": 1.61, "ωB97M-V": 1.73}, "agreement": "The slab's 4 methods with dispersion span 0.30 eV, or 19% of r²SCAN+rVV10's value.", "zero_point_term_to_add_eV": {"r²SCAN+rVV10": 0.0}}, {"quantity": "saddle's energy from the gas", "definition": "The energy of saddle 2 less that of the reactants apart. It's negative where the saddle lies below the gas's level.", "eV": {"r²SCAN+rVV10": 1.25, "CCSD(T) on a cluster": 1.53, "HSE06-D3(BJ)": 1.42, "rev-vdW-DF2": 1.17, "RPBE": 1.95, "ωB97M-V": 1.39}, "agreement": "The slab's 4 methods with dispersion agree on the sign, and span 0.25 eV, or 20% of r²SCAN+rVV10's value. RPBE, without dispersion, has the same sign as r²SCAN+rVV10.", "zero_point_term_to_add_eV": {"r²SCAN+rVV10": 0.02}}, {"quantity": "reverse barrier", "definition": "The energy of saddle 2 less that of the path's end. It's the largest such rise on the way back from the path's end.", "eV": {"r²SCAN+rVV10": 3.8, "CCSD(T) on a cluster": 4.17, "HSE06-D3(BJ)": 3.86, "rev-vdW-DF2": 3.63, "RPBE": 3.84, "ωB97M-V": 3.94}, "agreement": "The slab's 4 methods with dispersion span 0.31 eV, or 8% of r²SCAN+rVV10's value.", "zero_point_term_to_add_eV": {"r²SCAN+rVV10": -0.03}}, {"quantity": "largest rise", "definition": "Each method's own largest rise from one state to a later one, between the reactants and the products, among the states that it calculated. In r²SCAN+rVV10 it's from the adsorbed complex to saddle 2.", "eV": {"r²SCAN+rVV10": 1.61, "CCSD(T) on a cluster": 1.89, "HSE06-D3(BJ)": 1.68, "rev-vdW-DF2": 1.43, "RPBE": 1.95, "ωB97M-V": 1.73}, "agreement": "The slab's 4 methods with dispersion span 0.30 eV, or 19% of r²SCAN+rVV10's value.", "zero_point_term_to_add_eV": {"r²SCAN+rVV10": 0.0}}, {"quantity": "adsorption energy", "definition": "The energy of the adsorbed complex less that of the reactants apart. It's negative where the gas binds, before it reacts. Only places near the reacting sites were searched.", "eV": {"r²SCAN+rVV10": -0.36, "CCSD(T) on a cluster": -0.36, "HSE06-D3(BJ)": -0.26, "rev-vdW-DF2": -0.26, "RPBE": 0.33, "ωB97M-V": -0.34}, "agreement": "The slab's 4 methods with dispersion agree on the sign, and span 0.10 eV, or 28% of r²SCAN+rVV10's value. RPBE, without dispersion, has the opposite sign to r²SCAN+rVV10.", "zero_point_term_to_add_eV": {"r²SCAN+rVV10": 0.02}}, {"quantity": "reaction energy", "definition": "The energy of the products apart less that of the reactants apart. It's negative where the step releases energy. The surface after was relaxed from this path's end, and may not be in its lowest form.", "eV": {"r²SCAN+rVV10": -1.93, "CCSD(T) on a cluster": -2.01, "HSE06-D3(BJ)": -1.84, "rev-vdW-DF2": -1.89, "RPBE": -2.03, "ωB97M-V": -1.92}, "agreement": "The slab's 4 methods with dispersion agree on the sign, and span 0.09 eV, or 5% of r²SCAN+rVV10's value. RPBE, without dispersion, has the same sign as r²SCAN+rVV10.", "zero_point_term_to_add_eV": {"r²SCAN+rVV10": 0.02}}, {"quantity": "reaction energy to the lowest product found", "definition": "The same equation's energy, to the lowest product of a separate search over sites and conformers, which a learned potential proposed and DFT relaxed. No path to that product was calculated. This case's series take this value. Its route or site: directly. In it Si134 is bonded to F163, O133, C135 and C143; F163 is bonded to Si134.", "eV": {"r²SCAN+rVV10": -2.22, "CCSD(T) on a cluster": -2.26, "HSE06-D3(BJ)": -2.14, "rev-vdW-DF2": -2.23, "RPBE": -2.46, "ωB97M-V": -2.19}, "agreement": "The slab's 4 methods with dispersion agree on the sign, and span 0.09 eV, or 4% of r²SCAN+rVV10's value. RPBE, without dispersion, has the same sign as r²SCAN+rVV10."}, {"quantity": "reaction energy before anything leaves", "definition": "The energy of the path's end less that of the reactants apart.", "eV": {"r²SCAN+rVV10": -2.55, "CCSD(T) on a cluster": -2.65, "HSE06-D3(BJ)": -2.44, "rev-vdW-DF2": -2.46, "RPBE": -1.89, "ωB97M-V": -2.55}, "agreement": "The slab's 4 methods with dispersion agree on the sign, and span 0.11 eV, or 4% of r²SCAN+rVV10's value. RPBE, without dispersion, has the same sign as r²SCAN+rVV10.", "zero_point_term_to_add_eV": {"r²SCAN+rVV10": 0.05}}, {"quantity": "desorption energy of what leaves", "definition": "The energy of the products apart less that of the path's end. It includes the surface's relaxation afterwards, and no barrier to it was searched for. In r²SCAN+rVV10 its surface after the step lies 0.29 eV above the lowest product found, so a better way to the gas may need up to that much less.", "eV": {"r²SCAN+rVV10": 0.62, "CCSD(T) on a cluster": 0.63, "HSE06-D3(BJ)": 0.6, "rev-vdW-DF2": 0.57, "RPBE": -0.14, "ωB97M-V": 0.63}, "agreement": "The slab's 4 methods with dispersion agree on the sign, and span 0.06 eV, or 10% of r²SCAN+rVV10's value. RPBE, without dispersion, has the opposite sign to r²SCAN+rVV10.", "zero_point_term_to_add_eV": {"r²SCAN+rVV10": -0.04}}], "rate_constants": {"about": "log₁₀ of rates in s⁻¹ over one saddle at one site, by harmonic transition-state theory. Each takes its method's energies, and r²SCAN+rVV10's quantum vibrations of the atoms that the zero-point terms cover, with those under 50 cm⁻¹ raised to that. The spread is that of the methods with dispersion. It isn't the whole error, since tunnelling, other paths, anharmonic motion and the other atoms' entropy are left out. None is given where a barrier is too low for the theory, or from a molecule that the method binds by under 3kT. They haven't been checked against measurements, and aren't rates of growth or etching.", "tables": [{"of": "From the gas over saddle 2. It's for a free site and an ideal gas at 1 Torr, and holds while adsorbed molecules mostly desorb again. None is given where they would mostly fill the site.", "rates": [{"celsius": 25, "log10_per_second": {"r²SCAN+rVV10": -21.6, "CCSD(T) on a cluster": -26.4, "HSE06-D3(BJ)": -24.4, "rev-vdW-DF2": -20.4, "RPBE": -33.4, "ωB97M-V": -24.0}, "spread_in_decades": 6.0}, {"celsius": 250, "log10_per_second": {"r²SCAN+rVV10": -12.3, "CCSD(T) on a cluster": -15.0, "HSE06-D3(BJ)": -13.9, "rev-vdW-DF2": -11.5, "RPBE": -19.0, "ωB97M-V": -13.6}, "spread_in_decades": 3.5}, {"celsius": 600, "log10_per_second": {"r²SCAN+rVV10": -7.1, "CCSD(T) on a cluster": -8.7, "HSE06-D3(BJ)": -8.1, "rev-vdW-DF2": -6.7, "RPBE": -11.1, "ωB97M-V": -7.9}, "spread_in_decades": 2.0}]}, {"of": "From the adsorbed complex over saddle 2. The molecule can desorb instead, so this doesn't rank gases by how readily they react.", "rates": [{"celsius": 25, "log10_per_second": {"r²SCAN+rVV10": -16.2, "CCSD(T) on a cluster": -21.1, "HSE06-D3(BJ)": -17.5, "rev-vdW-DF2": -13.3, "RPBE": null, "ωB97M-V": -18.3}, "spread_in_decades": 7.8}, {"celsius": 250, "log10_per_second": {"r²SCAN+rVV10": -4.7, "CCSD(T) on a cluster": -7.5, "HSE06-D3(BJ)": -5.4, "rev-vdW-DF2": -3.1, "RPBE": null, "ωB97M-V": -5.9}, "spread_in_decades": 4.4}, {"celsius": 600, "log10_per_second": {"r²SCAN+rVV10": 1.4, "CCSD(T) on a cluster": -0.3, "HSE06-D3(BJ)": 1.0, "rev-vdW-DF2": 2.4, "RPBE": null, "ωB97M-V": 0.7}, "spread_in_decades": 2.7}]}, {"of": "Backwards from the path's end over saddle 2. The molecule can desorb instead, so this doesn't rank gases by how readily they react.", "rates": [{"celsius": 25, "log10_per_second": {"r²SCAN+rVV10": -52.5, "CCSD(T) on a cluster": -58.9, "HSE06-D3(BJ)": -53.5, "rev-vdW-DF2": -49.8, "RPBE": null, "ωB97M-V": -54.9}, "spread_in_decades": 9.1}, {"celsius": 250, "log10_per_second": {"r²SCAN+rVV10": -25.3, "CCSD(T) on a cluster": -28.9, "HSE06-D3(BJ)": -25.9, "rev-vdW-DF2": -23.7, "RPBE": null, "ωB97M-V": -26.6}, "spread_in_decades": 5.2}, {"celsius": 600, "log10_per_second": {"r²SCAN+rVV10": -10.8, "CCSD(T) on a cluster": -13.0, "HSE06-D3(BJ)": -11.1, "rev-vdW-DF2": -9.8, "RPBE": null, "ωB97M-V": -11.6}, "spread_in_decades": 3.2}]}]}, "notes": ["Where two minima follow each other on the path, the saddle between them wasn't located. They can differ in conformation or in bonding.", "The first search's path had its top at +1.25 eV from the reactants apart in r²SCAN+rVV10, and a saddle at which none of the step's bonds was clearly changing. So the search was repeated from another seed. That gave a path whose saddles and end reach +1.25 eV, and whose reaction energy, with any further reactions, is -1.93 eV. It was less sound or not clearly better, so this record gives the first. The first's reaction energy is -1.93 eV."], "states": {"about": "All of these are r²SCAN+rVV10's, unless a key names another method. An atom's number is its place in the cell, and a bonded neighbour is any atom within about 1.3 times the sum of the covalent radii, which at a saddle can be a mere contact. Energies count from the surface before the step, with any arriving gas far away. An imaginary wavenumber is from DFT's curvature along a direction that the optimiser's model gave, so its size is a lower limit. Stiff vibrations are the harmonic ones above 1300 cm⁻¹, of the atoms around the reacting bonds alone. A slab's gap and edges are those of the whole thin slab at its k-points, surface states and underside included, so they aren't the material's own. Where a molecule has no bound empty level, its LUMO is a state of its box. The dipole is the whole cell's, and is positive where its positive end is on top.", "in_order": [{"state": "the surface before the step", "is": "a minimum", "lengths_Å": {"Si134–C143": 1.86}, "bonded_neighbours_Å": {"Si134": "O133 1.66, C139 1.86, C135 1.86, C143 1.86", "C143": "H144 1.09, H145 1.09, H146 1.09, Si134 1.86"}, "bader_charges_e": {"Si134": 3.06, "C143": -0.76}, "gap_eV": {"r²SCAN+rVV10": 5.93, "HSE06-D3(BJ)": 6.74}, "band_edges_from_the_vacuum_eV": {"r²SCAN+rVV10": {"highest_filled": -6.86, "lowest_empty": -0.93}, "HSE06-D3(BJ)": {"highest_filled": -7.51, "lowest_empty": -0.78}}, "dipole_e_Å": 0.44}, {"state": "the arriving gas", "is": "a molecule of COF₂", "lengths_Å": {"F163–C161": 1.32}, "stiff_vibrations_per_cm": [1957], "bonded_neighbours_Å": {"C161": "O162 1.17, F164 1.32, F163 1.32", "F163": "C161 1.32"}, "bader_charges_e": {"C161": 2.49, "F163": -0.65}, "homo_lumo_gap_eV": {"r²SCAN+rVV10": 7.52, "HSE06-D3(BJ)": 9.08}}, {"state": "the adsorbed complex", "is": "a minimum off the path, the lowest that was found with the gas whole, which may lie at another site", "energy_eV": -0.36, "lengths_Å": {"F163–C161": 1.32, "O162–H104": 1.91, "O162–O100": 2.84}, "bonded_neighbours_Å": {"O100": "H104 0.96, Si76 1.61", "H104": "O100 0.96", "C161": "O162 1.17, F164 1.31, F163 1.32", "O162": "C161 1.17", "F163": "C161 1.32"}, "bader_charges_e": {"O100": -1.48, "H104": 0.65, "C161": 2.51, "O162": -1.21, "F163": -0.66, "sum over the atoms from the gas": -0.02}, "gap_eV": {"r²SCAN+rVV10": 5.42, "HSE06-D3(BJ)": 6.59}, "dipole_e_Å": 0.58}, {"state": "the path's start", "is": "a minimum", "energy_eV": -0.32, "lengths_Å": {"Si134–F163": 6.71, "C143–C161": 3.94, "F163–C161": 1.31, "Si134–C143": 1.86}}, {"state": "saddle 1", "is": "a saddle", "energy_eV": 1.19, "lengths_Å": {"Si134–F163": 3.82, "C143–C161": 1.59, "F163–C161": 1.43, "Si134–C143": 2.27}, "angles_deg": {"C161–F163–Si134": 74, "C143–Si134–F163": 35, "F163–C161–C143": 103, "Si134–C143–C161": 146}, "imaginary_wavenumber_per_cm": 45, "bonded_neighbours_Å": {"Si134": "O133 1.59, C139 1.83, C135 1.83, C143 2.27", "C143": "H144 1.09, H145 1.10, H146 1.10, C161 1.59, Si134 2.27", "C161": "O162 1.24, F164 1.42, F163 1.43, C143 1.59", "F163": "C161 1.43"}, "bader_charges_e": {"Si134": 2.99, "C143": -0.26, "C161": 1.94, "F163": -0.66}, "gap_eV": {"r²SCAN+rVV10": 4.81, "HSE06-D3(BJ)": 5.78}, "dipole_e_Å": 0.24}, {"state": "intermediate 1", "is": "a minimum", "energy_eV": 1.18, "lengths_Å": {"Si134–F163": 3.56, "C143–C161": 1.56, "F163–C161": 1.44, "Si134–C143": 2.4}}, {"state": "intermediate 2", "is": "a minimum", "energy_eV": 1.13, "lengths_Å": {"Si134–F163": 3.61, "C143–C161": 1.56, "F163–C161": 1.44, "Si134–C143": 2.37}}, {"state": "saddle 2", "is": "a saddle", "energy_eV": 1.25, "lengths_Å": {"Si134–F163": 3.04, "C143–C161": 1.52, "F163–C161": 1.48, "Si134–C143": 2.83}, "angles_deg": {"C161–F163–Si134": 96, "C143–Si134–F163": 47, "F163–C161–C143": 102, "Si134–C143–C161": 104}, "imaginary_wavenumber_per_cm": 87, "bonded_neighbours_Å": {"Si134": "O133 1.58, C139 1.82, C135 1.82", "C143": "H145 1.09, H144 1.09, H146 1.12, C161 1.52", "C161": "O162 1.26, F164 1.42, F163 1.48, C143 1.52", "F163": "C161 1.48"}, "bader_charges_e": {"Si134": 2.97, "C143": 0.03, "C161": 1.81, "F163": -0.66}, "gap_eV": {"r²SCAN+rVV10": 3.35, "HSE06-D3(BJ)": 4.42}, "dipole_e_Å": 0.18}, {"state": "the path's end", "is": "a minimum", "energy_eV": -2.55, "lengths_Å": {"Si134–F163": 1.6, "C143–C161": 1.48, "F163–C161": 3.64, "Si134–C143": 4.27}, "bonded_neighbours_Å": {"Si134": "F163 1.60, O133 1.63, C139 1.84, C135 1.85", "C143": "H145 1.09, H146 1.09, H144 1.10, C161 1.48", "C161": "O162 1.19, F164 1.35, C143 1.48", "F163": "Si134 1.60"}, "bader_charges_e": {"Si134": 3.16, "C143": 0.03, "C161": 1.65, "F163": -0.88}, "gap_eV": {"r²SCAN+rVV10": 5.24, "HSE06-D3(BJ)": 6.4}, "dipole_e_Å": 0.31}, {"state": "the surface after the step", "is": "a minimum", "lengths_Å": {"Si134–F163": 1.6}, "bonded_neighbours_Å": {"Si134": "F163 1.60, O133 1.63, C139 1.84, C135 1.85", "F163": "Si134 1.60"}, "bader_charges_e": {"Si134": 3.16, "F163": -0.88}, "gap_eV": {"r²SCAN+rVV10": 5.86, "HSE06-D3(BJ)": 6.65}, "band_edges_from_the_vacuum_eV": {"r²SCAN+rVV10": {"highest_filled": -6.87, "lowest_empty": -1.01}, "HSE06-D3(BJ)": {"highest_filled": -7.52, "lowest_empty": -0.86}}, "dipole_e_Å": 0.4}, {"state": "the leaving gas", "is": "a molecule of C₂H₃OF", "lengths_Å": {"C143–C161": 1.49}, "stiff_vibrations_per_cm": [1386, 1462, 1469, 1901, 3061, 3120, 3172], "bonded_neighbours_Å": {"C143": "H146 1.09, H144 1.09, H145 1.09, C161 1.49", "C161": "O162 1.18, F164 1.37, C143 1.49"}, "bader_charges_e": {"C143": 0.05, "C161": 1.67}, "homo_lumo_gap_eV": {"r²SCAN+rVV10": 6.3, "HSE06-D3(BJ)": 7.74}}]}, "structures": {"about": "Positions in Å of the reacting groups and the atoms that hold them, with the vacuum along +z. The minima and saddles are r²SCAN+rVV10's. The slab is periodic in its plane, so two bonded atoms may be printed a cell apart.", "the path's start": "O133 8.76 8.43 14.37; Si134 8.34 8.25 15.95; C135 9.54 9.23 16.99; C139 6.60 8.84 16.25; C143 8.46 6.44 16.37; H144 7.67 5.88 15.86; H145 8.37 6.28 17.45; H146 9.41 6.04 16.03; C161 10.40 3.03 16.69; O162 10.57 3.20 15.53; F163 11.20 2.37 17.49; F164 9.38 3.46 17.38", "saddle 1": "O133 8.78 8.45 14.37; Si134 8.20 8.35 15.85; C135 9.45 8.61 17.16; C139 6.53 9.04 16.13; C143 7.78 6.14 16.10; H144 7.04 5.96 15.32; H145 7.38 6.72 16.93; H146 8.75 6.43 15.65; C161 8.22 4.79 16.82; O162 8.85 3.95 16.15; F163 8.91 5.27 17.98; F164 7.01 4.32 17.39", "saddle 2": "O133 8.72 8.43 14.35; Si134 8.19 8.31 15.84; C135 9.49 8.39 17.10; C139 6.52 8.90 16.21; C143 7.04 5.72 15.86; H144 6.55 5.13 15.08; H145 6.30 6.23 16.46; H146 7.66 6.42 15.24; C161 8.00 4.90 16.70; O162 8.93 4.26 16.14; F163 8.51 5.90 17.67; F164 7.20 4.11 17.56", "the path's end": "O133 8.75 8.41 14.33; Si134 8.60 8.96 15.87; C135 9.64 10.47 16.11; C139 6.82 9.16 16.29; C143 6.36 5.33 15.67; H144 5.79 4.55 15.15; H145 5.66 5.95 16.22; H146 6.89 5.91 14.91; C161 7.33 4.66 16.56; O162 8.44 4.29 16.33; F163 9.18 7.78 16.79; F164 6.81 4.41 17.79"}, "notes_on_the_results": {"doubts": ["The groups are crowded, and this is one of several ways to place them.", "At saddle 2 none of the step's own bonds is clearly forming or breaking: each is either well beyond a bond's length or little changed by the unstable mode, in which F163 moves most. So it's either a very loose saddle or that of another motion on the way, such as a group's turning. Values that rest on it are this path's, and a better path may lie lower."]}, "run_times": ["search for the step's paths with the learned potential PET-MAD and D3(BJ), 2 runs (164 atoms): 4,518 to 9,104 s each on 16 vCPUs (AMD EPYC).", "starts for a second search with the learned potential PET-MAD and D3(BJ), 2 runs (164 atoms): 470 to 741 s each on 8 vCPUs (AMD EPYC, Intel Xeon).", "searches for saddles and their ends with a learned potential, and not DFT, 2 runs (164 atoms): 55 to 76 s each on one shared H100.", "r²SCAN+rVV10 relaxation, with the learned potential PET-MAD choosing the steps, 24 runs (157 to 164 atoms): 48 to 749 s each on 16 vCPUs (AMD EPYC, Intel Xeon).", "r²SCAN+rVV10 single point, with a search for lower electronic states, 34 runs (157 to 164 atoms): 52 to 142 s each on 16 vCPUs (AMD EPYC, Intel Xeon).", "r²SCAN+rVV10 relaxation of a molecule in the DFT code, with the learned potential PET-MAD choosing the steps, 4 runs (4 to 7 atoms): 18 to 52 s each on 8 vCPUs (AMD EPYC, Intel Xeon).", "r²SCAN+rVV10 single point of a molecule in the DFT code, with a search for lower electronic states, 4 runs (4 to 7 atoms): 19 to 50 s each on 8 vCPUs (AMD EPYC, Intel Xeon).", "r²SCAN+rVV10 search for saddles and their ends in the DFT code, with the learned potential PET-MAD choosing the steps, 2 runs (164 atoms): 2,099 to 3,220 s each on 16 vCPUs (AMD EPYC).", "search for the lowest product with the learned potential PET-MAD and D3(BJ) (164 atoms): 821 s on 16 vCPUs (AMD EPYC).", "first guesses at the step's saddles with the learned potential PET-MAD and D3(BJ) (164 atoms): 689 s on 16 vCPUs (AMD EPYC).", "relaxations with a learned potential, and not DFT (157 atoms): 24 s on one shared H100.", "checks of the proposed structures with the learned potential PET-MAD and D3(BJ) (164 atoms): 72 s on 8 vCPUs (AMD EPYC).", "rev-vdW-DF2 single point, with a search for lower electronic states, 4 runs (157 to 160 atoms): 58 to 112 s each on 16 vCPUs (AMD EPYC).", "RPBE single point, with a search for lower electronic states, 4 runs (157 to 160 atoms): 41 to 50 s each on 16 vCPUs (AMD EPYC).", "HSE06-D3(BJ) single point, with a search for lower electronic states (157 atoms): 16 s on one H200.", "ωB97M-V single point, with a search for lower electronic states (157 atoms): 27 s on one H200.", "rev-vdW-DF2 single point of a molecule in the DFT code, with a search for lower electronic states, 3 runs (4 to 7 atoms): 10 to 34 s each on 8 vCPUs (AMD EPYC, Intel Xeon).", "RPBE single point of a molecule in the DFT code, with a search for lower electronic states, 3 runs (4 to 7 atoms): 6 to 21 s each on 8 vCPUs (AMD EPYC, Intel Xeon).", "HSE06-D3(BJ) single point of a molecule in the DFT code, with a search for lower electronic states, 3 runs (4 to 7 atoms): 17 to 43 s each on 8 vCPUs (AMD EPYC, Intel Xeon).", "ωB97M-V single point of a molecule in the DFT code, with a search for lower electronic states, 3 runs (4 to 7 atoms): 43 to 107 s each on 8 vCPUs (AMD EPYC, Intel Xeon).", "HSE06-D3(BJ) single point, with a search for lower electronic states, 2 runs (160 atoms): 18 to 19 s each on one H100.", "ωB97M-V single point, with a search for lower electronic states, 2 runs (160 atoms): 34 to 35 s each on one H100.", "rev-vdW-DF2 single points on 5 structures in the DFT code, with a search for lower electronic states (164 atoms): 523 s on 16 vCPUs (Intel Xeon).", "RPBE single points on 5 structures in the DFT code, with a search for lower electronic states (164 atoms): 276 s on 16 vCPUs (AMD EPYC).", "HSE06-D3(BJ) single points on 5 structures in the DFT code, with a search for lower electronic states (164 atoms): 72 s on one H200.", "ωB97M-V single points on 5 structures in the DFT code, with a search for lower electronic states (164 atoms): 160 s on one H200.", "r²SCAN+rVV10 force constants by finite differences in the DFT code, 11 runs (157 to 164 atoms): 538 to 3,483 s each on 16 vCPUs (AMD EPYC, Intel Xeon).", "r²SCAN+rVV10 force constants by finite differences in the DFT code, 3 runs (4 to 7 atoms): 56 to 269 s each on 8 vCPUs (AMD EPYC, Intel Xeon).", "HSE06-D3(BJ) single point, with a search for lower electronic states (157 atoms): 455 s on 16 vCPUs (Intel Xeon).", "ωB97M-V single point, with a search for lower electronic states (157 atoms): 1,854 s on 16 vCPUs (Intel Xeon).", "rev-vdW-DF2 single points on 4 structures in the DFT code, with a search for lower electronic states (164 atoms): 295 s on 16 vCPUs (Intel Xeon).", "RPBE single points on 4 structures in the DFT code, with a search for lower electronic states (164 atoms): 340 s on 16 vCPUs (Intel Xeon).", "HSE06-D3(BJ) single points on 4 structures in the DFT code, with a search for lower electronic states (164 atoms): 2,999 s on 16 vCPUs (Intel Xeon).", "ωB97M-V single points on 4 structures in the DFT code, with a search for lower electronic states (164 atoms): 7,655 s on 16 vCPUs (Intel Xeon).", "single points of a molecule or a capped cluster in HSE06-D3(BJ), ωB97M-V, r²SCAN+rVV10, in a triple-zeta basis, in the DFT code, 9 runs (4 to 19 atoms): 3 to 33 s each on 8 vCPUs (AMD EPYC, AMD EPYC 9755, Intel Xeon).", "CCSD(T) of a molecule or a capped cluster in a triple-zeta basis, with MP2 in a quadruple-zeta one, in the DFT code, 5 runs (4 to 15 atoms): 9 to 112 s each on 8 vCPUs (AMD EPYC, AMD EPYC 9755, Intel Xeon).", "CCSD(T) of a molecule or a capped cluster in a triple-zeta basis, with MP2 in a quadruple-zeta one, in the DFT code, 4 runs (19 atoms): 63 to 160 s each on 16 vCPUs (AMD EPYC, AMD EPYC 9755, Intel Xeon)."]}